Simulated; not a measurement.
{"formula": "BaDy2CuO5", "space_group": "Pnma", "property": "relaxed structure and ground state", "method": {"name": "PBE+D3", "program": "our DFT code", "in_general": "The crystal is relaxed with density functional theory in our DFT code, a plane-wave PAW code, using PBE+D3, with spin. That is PBE, a GGA functional, with the D3(BJ) correction for dispersion forces. DFT starts from a learned potential's guess (PET-MAD or PET-OMat) where that lies near the starting structure, and from the starting structure too where the guess goes far. A few collinear magnetic orders are tried wherever a moment survives, and the relaxation keeps the starting symmetry unless such an order lowers it. All this is at 0 K, for perfectly ordered crystals, without zero-point energy, spin–orbit coupling or a Hubbard U.", "caveats": ["Holding 4f in the core can leave false steps in formation energy against La and Lu, which keep it in the valence. We haven't measured them in PBE+D3. A frozen 4f shell overstates the lanthanides' contraction. In our r²SCAN tests against measured cells, insulators' volumes were typically 2% too large with Pr or Nd and 1 to 2% too small with Dy to Tm, against 0.5% too large with Y, La or Lu.", "Our PAW files hold the 4f electrons of Dy in the core, as those of a trivalent ion, so its 4f moments and levels are left out unless a method treats that shell by name."]}, "notes": ["Dy is calculated as trivalent, with its 4f electrons held in the core, so their moment and levels are left out. Its PAW file is pslibrary's, regenerated by Quantum ESPRESSO 7.5's atomic code with an added f projector that was set by agreement with VASP.", "Holding 4f in the core can leave false steps in formation energy against La and Lu, which keep it in the valence. We haven't measured them in PBE+D3. A frozen 4f shell overstates the lanthanides' contraction. In our r²SCAN tests against measured cells, insulators' volumes were typically 2% too large with Pr or Nd and 1 to 2% too small with Dy to Tm, against 0.5% too large with Y, La or Lu."], "values": {"volume_Å3_per_atom": 13.64, "density_g_per_cm3": 8.19, "formation_energy_eV_per_atom": -2.78, "band_gap_eV": 0.85, "least_direct_gap_eV": 0.85, "magnetic_order_without_4f_moments": "antiferromagnetic", "net_spin_moment_without_4f_moments_μB_per_formula_unit": 0.0, "largest_atomic_spin_moment_without_4f_moments_μB": 0.54}, "structure": {"cell": {"a": 12.149, "b": 5.657, "c": 7.147}, "sites": [["Ba", "4c", 0.0947, 0.25, 0.0694], ["Dy", "4c", 0.2122, 0.25, 0.6144], ["Dy", "4c", 0.4257, 0.25, 0.897], ["Cu", "4c", 0.3392, 0.25, 0.2833], ["O", "4c", 0.4008, 0.25, 0.5811], ["O", "8d", 0.0669, 0.5063, 0.6644], ["O", "8d", 0.2272, 0.0038, 0.3553]], "relaxed_in": "PBE+D3", "starting_structure": "a measured one from the Crystallography Open Database", "before_relaxation": {"space_group": "Pnma", "cell": {"a": 12.248, "b": 5.66, "c": 7.173}, "sites": [["Ba", "4c", 0.0955, 0.25, 0.0704], ["Dy", "4c", 0.2111, 0.25, 0.6158], ["Dy", "4c", 0.4259, 0.25, 0.8961], ["Cu", "4c", 0.3406, 0.25, 0.285], ["O", "4c", 0.4005, 0.25, 0.5683], ["O", "8d", 0.0643, 0.5044, 0.6628], ["O", "8d", 0.2338, 0.0038, 0.3352]]}}, "measured": ["Measured at an unlisted temperature: a = 12.248 Å, b = 5.660 Å and c = 7.173 Å (Kan et al., Journal of the European Ceramic Society 21, 2593, 2001; COD 1526528). The relaxed volume is 1.2% smaller. In the measured cell, the relaxed fractional coordinates put every atom within 0.17 Å of its measured place."], "notes_on_the_results": {"notes": ["Relaxed BaDy₂CuO₅: space group Pnma, 36 atoms in the primitive cell, 13.64 Å³ per atom, 8.19 g/cm³", "Neighbours: Ba has 11 O at 2.59 to 3.25 Å. Dy1 has 7 O at 2.30 to 2.36 Å. Dy2 has 7 O at 2.28 to 2.37 Å and 1 Cu at 2.95 Å. Cu has 5 O (2 at 1.98, 2 at 2.01 and 1 at 2.26 Å) and 2 Dy at 2.83 and 2.95 Å [CuO₅ square pyramid]. O1 has 1 Cu at 2.26 Å, 2 Dy at 2.28 and 2.30 Å and 3 Ba (1 at 2.59 and 2 at 2.83 Å). O2 and O3 have 1 Cu at 1.98 to 2.01 Å, 3 Dy at 2.29 to 2.37 Å and 2 Ba at 2.95 to 3.25 Å. The shortest Ba–Cu distance is 3.28 Å, Dy–Dy 3.29 Å, Ba–Dy 3.55 Å and Ba–Ba 3.78 Å.", "DFT ends in this structure both from the starting structure and from a learned potential's guess.", "Formation energy: −2.780 eV per atom, from bcc Ba (space group Im-3m), hcp Dy (space group P6_3/mmc), fcc Cu (space group Fm-3m) and O₂ molecules.", "Magnetism: antiferromagnetic, with no net moment. Spins are opposed in half of the Cu–Cu pairs at 5.05 Å and in all at 5.66 Å. The spins form alternating (011) layers, 4.4 Å apart. The moments within atomic spheres, whose radii are about 0.4 of each atom's shortest bond and so grow with it, are Cu ±0.54, O2 ±0.09, O3 ±0.09 μB. Dy's 4f moment is left out, since its 4f electrons are held in the core.", "This is the lowest state found from 14 collinear starts. On the structure relaxed from parallel spins, rougher runs with fewer k-points give the states these energies in meV per Cu, by the share of Cu–Cu pairs that are opposed: this order (half at 5.05 Å, half at 5.73 Å, none at 6.09 Å and all at 7.15 Å), −19.8; half at 5.05 Å, half at 5.73 Å, none at 6.09 Å and none at 7.15 Å, −19.8; none at 5.05 Å, all at 5.73 Å, all at 6.09 Å and none at 7.15 Å, −17.1; all at 5.05 Å, none at 5.73 Å, all at 6.09 Å and none at 7.15 Å, −14.4; parallel, 0. With the full k-points, and relaxed only where that promised a gain, this state lies 20 meV per Cu below parallel spins. Relaxing this order promised next to no gain, so its structure is the one to which the parallel start relaxed. The list leaves out further states, from −13.3 up.", "Band gap (PBE+D3): 0.85 eV, direct. That is in the zone of the magnetic cell, which is twice as large as the crystal's primitive cell and folds its bands."]}, "run_times": {"this_calculation": ["The learned potential PET-OMat, first guess at the structure, which DFT may not use (36 atoms): 8 s on 4 vCPUs (Intel Xeon).", "Our DFT code, PBE+D3 single point, 10 runs (36 atoms): from 14 s (24 k-points, light settings) to 62 s (24 k-points, spin-polarised, light settings) on 4 vCPUs (AMD EPYC), summing to 6.9 min.", "Our DFT code, PBE+D3 single point, 15 runs (spin-polarised): from 11 s (36 atoms, 24 k-points, light settings) to 1.9 min (72 atoms, 48 k-points) on 16 vCPUs, summing to 12 min.", "Our DFT code, PBE+D3 relaxation, 2 runs (36 atoms, spin-polarised): 2.2 min (24 k-points, 7 steps) and 4.1 min (40 k-points, 8 steps) on 16 vCPUs.", "Our DFT code, PBE+D3 single point with band energies, 2 runs (72 atoms, 48 k-points, spin-polarised): 8.6 min (bands at 47 k-points) and 11 min (bands at 45 k-points) on 16 vCPUs (Intel Xeon).", "s-dftd3, D3 dispersion energies at several volumes (36 atoms): 2 s on 4 vCPUs (AMD EPYC).", "Together these used 11 vCPU-hours."]}}